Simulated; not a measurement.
{"material": "amorphous B₀.₅Si₀.₅O₀.₇N₀.₇ on GaN", "family": "amorphous insulators on GaN and silicon carbide", "design": {"channel": "GaN", "host": "Si", "guest": "B", "share": 0.5, "nitrogen": 0.5}, "what": "one periodic stack of amorphous B₀.₅Si₀.₅O₀.₇N₀.₇ and GaN(0001), with two interfaces", "formula": "Ga120B30H18N166O45Si30", "method": "Quenched from the melt with the learned potential PET-MAD, and partly relaxed in r²SCAN with the channel's inner planes held. The barriers use this stack's line-up, HSE06 edges for the channel, and dielectric-dependent PBE0 edges for the vibrating glass. The channel is two mirrored halves, whose backs are capped with hydrogen and face each other across a gap.", "check_against_measurements": {"summary": "Barriers for holes were compared with 18 photoemission values from three groups, mostly of simple oxides on GaN. A change of insulator within one group's values was 0.63 eV off, against 1.03 eV for predicting no change, but among the metal oxides alone it was hardly better than predicting no change. Barriers for electrons failed the same check (1.6 eV off, no better than no change), and oxynitrides, the interface's own dipole and the other properties are unchecked.", "properties": {"barrier for holes": {"bar": "missed, with an error in a change of 0.63 eV, where 0.5 was allowed and predicting no change gives 1.03", "least_change_taken_as_resolved": "0.65 eV"}}, "failed": {"barrier for electrons": "an error in a change of 1.63 eV, against a bar of 0.50 and 1.60 for predicting no change"}}, "known_limit": "Against 12 measured cases on GaN and SiC, ten of this method's conduction edges were within about 0.8 eV, as often high as low. MgO's was about 3 eV too low, and that of an oxide of Al and Ti 1.5 eV too high. So a change in the barrier for electrons between insulators was no better than predicting none.", "caveats": ["By our own rule, a cell is partly crystallised if its cations' strongest Bragg peak is over half a perfect crystal's. Glassy ones have 0.15 to 0.4 of it, and some lie between.", "The hybrid's gaps of these glasses can miss those of real films by about 2 eV either way. Silica's is 9.9 eV against a measured 8.9 (Afanas'ev and Stesmans, 2000), and MgO's barriers on GaN are 2.3 eV for holes and 0.1 for electrons, against a measured 1.2 and 2.8 (Supardan and colleagues, 2019)."], "against_photoemission": "This very pair wasn't compared. In the check's SiO₂ on GaN, the barrier for holes is within 0.1 eV of the median of 2 series of measurements (whose values span 1.2 eV). In the check's Si₃N₄ on GaN, the barrier for holes is 0.53 eV above one group's measured value. Nitrogen moves the valence edge, and this design may miss by another amount.", "quench_ps": 14.1, "partly_crystallised": false, "strongest_bragg_peak_of_the_cations": 0.156, "barriers_ev": {"electrons": null, "holes": null}, "r2scan_gap_at_one_k_point_ev": 0.089, "largest_force_left_ev_angstrom": 0.136, "structure_from_learned_potential": {"lattice_angstrom": [[9.567, 5.524, 0.0], [-9.567, 5.524, 0.0], [0.0, 0.0, 47.649]], "sites_fractional": [["Ga", 0.9941, 0.5049, 0.5887], ["Ga", 0.1623, 0.8315, 0.5896], ["Ga", 0.9963, 0.9992, 0.5909], ["Ga", 0.1634, 0.3341, 0.5847], ["Ga", 0.3228, 0.6668, 0.5852], ["Ga", 0.334, 0.1699, 0.5904], ["Ga", 0.4927, 0.4978, 0.5873], ["Ga", 0.6589, 0.8306, 0.5879], ["Ga", 0.4936, 0.9984, 0.5809], ["Ga", 0.6672, 0.3266, 0.5877], ["Ga", 0.8049, 0.6473, 0.5932], ["Ga", 0.8324, 0.1692, 0.5887], ["N", 0.1595, 0.6684, 0.5742], ["N", 0.3281, 0.0028, 0.5749], ["N", 0.1635, 0.1637, 0.5762], ["N", 0.3267, 0.4998, 0.5732], ["N", 0.4949, 0.8331, 0.5736], ["N", 0.4993, 0.3327, 0.5759], ["N", 0.6588, 0.6657, 0.5745], ["N", 0.8304, 0.9986, 0.577], ["N", 0.6647, 0.1601, 0.5735], ["N", 0.8266, 0.5001, 0.575], ["N", 0.9869, 0.8252, 0.5801], ["N", 0.9971, 0.3377, 0.5751], ["Ga", 0.1652, 0.6667, 0.5336], ["Ga", 0.331, 0.0006, 0.5334], ["Ga", 0.1665, 0.1653, 0.5343], ["Ga", 0.3333, 0.5001, 0.5329], ["Ga", 0.5002, 0.8324, 0.5326], ["Ga", 0.5, 0.3332, 0.5345], ["Ga", 0.6668, 0.6663, 0.5341], ["Ga", 0.8333, 0.9998, 0.5348], ["Ga", 0.6681, 0.1675, 0.5328], ["Ga", 0.8327, 0.5012, 0.5345], ["Ga", 0.9968, 0.8311, 0.536], ["Ga", 0.9994, 0.3347, 0.5338], ["N", 0.0, 0.5, 0.5209], ["N", 0.1667, 0.8333, 0.5209], ["N", 0.0, 0.0, 0.5209], ["N", 0.1667, 0.3333, 0.5209], ["N", 0.3333, 0.6667, 0.5209], ["N", 0.3333, 0.1667, 0.5209], ["N", 0.5, 0.5, 0.5209], ["N", 0.6667, 0.8333, 0.5209], ["N", 0.5, 0.0, 0.5209], ["N", 0.6667, 0.3333, 0.5209], ["N", 0.8333, 0.6667, 0.5209], ["N", 0.8333, 0.1667, 0.5209], ["Ga", 0.0, 0.5, 0.4798], ["Ga", 0.1667, 0.8333, 0.4798], ["Ga", 0.0, 0.0, 0.4798], ["Ga", 0.1667, 0.3333, 0.4798], ["Ga", 0.3333, 0.6667, 0.4798], ["Ga", 0.3333, 0.1667, 0.4798], ["Ga", 0.5, 0.5, 0.4798], ["Ga", 0.6667, 0.8333, 0.4798], ["Ga", 0.5, 0.0, 0.4798], ["Ga", 0.6667, 0.3333, 0.4798], ["Ga", 0.8333, 0.6667, 0.4798], ["Ga", 0.8333, 0.1667, 0.4798], ["N", 0.1667, 0.6667, 0.4664], ["N", 0.3333, 1.0, 0.4664], ["N", 0.1667, 0.1667, 0.4664], ["N", 0.3333, 0.5, 0.4664], ["N", 0.5, 0.8333, 0.4664], ["N", 0.5, 0.3333, 0.4664], ["N", 0.6667, 0.6667, 0.4664], ["N", 0.8333, 1.0, 0.4664], ["N", 0.6667, 0.1667, 0.4664], ["N", 0.8333, 0.5, 0.4664], ["N", 0.0, 0.8333, 0.4664], ["N", 1.0, 0.3333, 0.4664], ["Ga", 0.1667, 0.6667, 0.4253], ["Ga", 0.3333, 1.0, 0.4253], ["Ga", 0.1667, 0.1667, 0.4253], ["Ga", 0.3333, 0.5, 0.4253], ["Ga", 0.5, 0.8333, 0.4253], ["Ga", 0.5, 0.3333, 0.4253], ["Ga", 0.6667, 0.6667, 0.4253], ["Ga", 0.8333, 1.0, 0.4253], ["Ga", 0.6667, 0.1667, 0.4253], ["Ga", 0.8333, 0.5, 0.4253], ["Ga", 0.0, 0.8333, 0.4253], ["Ga", 1.0, 0.3333, 0.4253], ["N", 0.0, 0.5, 0.4119], ["N", 0.1667, 0.8333, 0.4119], ["N", 0.0, 0.0, 0.4119], ["N", 0.1667, 0.3333, 0.4119], ["N", 0.3333, 0.6667, 0.4119], ["N", 0.3333, 0.1667, 0.4119], ["N", 0.5, 0.5, 0.4119], ["N", 0.6667, 0.8333, 0.4119], ["N", 0.5, 0.0, 0.4119], ["N", 0.6667, 0.3333, 0.4119], ["N", 0.8333, 0.6667, 0.4119], ["N", 0.8333, 0.1667, 0.4119], ["Ga", 0.0, 0.5, 0.3708], ["Ga", 0.1667, 0.8333, 0.3708], ["Ga", 0.0, 0.0, 0.3708], ["Ga", 0.1667, 0.3333, 0.3708], ["Ga", 0.3333, 0.6667, 0.3708], ["Ga", 0.3333, 0.1667, 0.3708], ["Ga", 0.5, 0.5, 0.3708], ["Ga", 0.6667, 0.8333, 0.3708], ["Ga", 0.5, 0.0, 0.3708], ["Ga", 0.6667, 0.3333, 0.3708], ["Ga", 0.8333, 0.6667, 0.3708], ["Ga", 0.8333, 0.1667, 0.3708], ["N", 0.1667, 0.6667, 0.3574], ["N", 0.3333, 1.0, 0.3574], ["N", 0.1667, 0.1667, 0.3574], ["N", 0.3333, 0.5, 0.3574], ["N", 0.5, 0.8333, 0.3574], ["N", 0.5, 0.3333, 0.3574], ["N", 0.6667, 0.6667, 0.3574], ["N", 0.8333, 1.0, 0.3574], ["N", 0.6667, 0.1667, 0.3574], ["N", 0.8333, 0.5, 0.3574], ["N", 0.0, 0.8333, 0.3574], ["N", 1.0, 0.3333, 0.3574], ["H", 0.3333, 1.0, 0.336], ["H", 0.1667, 0.1667, 0.336], ["H", 0.3333, 0.5, 0.336], ["H", 0.5, 0.8333, 0.336], ["H", 0.6667, 0.6667, 0.336], ["H", 0.6667, 0.1667, 0.336], ["H", 0.8333, 0.5, 0.336], ["H", 0.0, 0.8333, 0.336], ["H", 1.0, 0.3333, 0.336], ["Ga", 0.0005, 0.4909, 0.0036], ["Ga", 0.1694, 0.8357, 0.0017], ["Ga", 0.9912, 0.9848, 0.9984], ["Ga", 0.1681, 0.3301, 0.0001], ["Ga", 0.3418, 0.6661, 0.0004], ["Ga", 0.3459, 0.1731, 0.9968], ["Ga", 0.5052, 0.5012, 0.9999], ["Ga", 0.6713, 0.8311, 0.9991], ["Ga", 0.5029, 0.9977, 0.0005], ["Ga", 0.67, 0.3342, 0.0018], ["Ga", 0.838, 0.6668, 0.0033], ["Ga", 0.837, 0.1603, 0.003], ["N", 0.1697, 0.6644, 0.0112], ["N", 0.3362, 0.0023, 0.0128], ["N", 0.1677, 0.1598, 0.0094], ["N", 0.3355, 0.4954, 0.014], ["N", 0.504, 0.8324, 0.0135], ["N", 0.5051, 0.3358, 0.0141], ["N", 0.6704, 0.6652, 0.0141], ["N", 0.8334, 0.9936, 0.0147], ["N", 0.6705, 0.1672, 0.0128], ["N", 0.8368, 0.4968, 0.0148], ["N", 0.005, 0.8303, 0.0157], ["N", 0.0043, 0.3293, 0.0154], ["Ga", 0.1679, 0.6672, 0.0545], ["Ga", 0.334, 0.0014, 0.0542], ["Ga", 0.1668, 0.165, 0.0531], ["Ga", 0.3337, 0.499, 0.0547], ["Ga", 0.5012, 0.8333, 0.0545], ["Ga", 0.5, 0.3338, 0.0548], ["Ga", 0.6665, 0.6667, 0.0548], ["Ga", 0.8332, 0.9979, 0.055], ["Ga", 0.667, 0.1667, 0.0547], ["Ga", 0.8332, 0.4995, 0.0557], ["Ga", 0.0007, 0.8338, 0.0556], ["Ga", 0.001, 0.3325, 0.0558], ["N", 0.0, 0.5, 0.0679], ["N", 0.1667, 0.8333, 0.0679], ["N", 0.0, 0.0, 0.0679], ["N", 0.1667, 0.3333, 0.0679], ["N", 0.3333, 0.6667, 0.0679], ["N", 0.3333, 0.1667, 0.0679], ["N", 0.5, 0.5, 0.0679], ["N", 0.6667, 0.8333, 0.0679], ["N", 0.5, 0.0, 0.0679], ["N", 0.6667, 0.3333, 0.0679], ["N", 0.8333, 0.6667, 0.0679], ["N", 0.8333, 0.1667, 0.0679], ["Ga", 0.0, 0.5, 0.109], ["Ga", 0.1667, 0.8333, 0.109], ["Ga", 0.0, 0.0, 0.109], ["Ga", 0.1667, 0.3333, 0.109], ["Ga", 0.3333, 0.6667, 0.109], ["Ga", 0.3333, 0.1667, 0.109], ["Ga", 0.5, 0.5, 0.109], ["Ga", 0.6667, 0.8333, 0.109], ["Ga", 0.5, 0.0, 0.109], ["Ga", 0.6667, 0.3333, 0.109], ["Ga", 0.8333, 0.6667, 0.109], ["Ga", 0.8333, 0.1667, 0.109], ["N", 0.1667, 0.6667, 0.1224], ["N", 0.3333, 1.0, 0.1224], ["N", 0.1667, 0.1667, 0.1224], ["N", 0.3333, 0.5, 0.1224], ["N", 0.5, 0.8333, 0.1224], ["N", 0.5, 0.3333, 0.1224], ["N", 0.6667, 0.6667, 0.1224], ["N", 0.8333, 1.0, 0.1224], ["N", 0.6667, 0.1667, 0.1224], ["N", 0.8333, 0.5, 0.1224], ["N", 0.0, 0.8333, 0.1224], ["N", 1.0, 0.3333, 0.1224], ["Ga", 0.1667, 0.6667, 0.1635], ["Ga", 0.3333, 1.0, 0.1635], ["Ga", 0.1667, 0.1667, 0.1635], ["Ga", 0.3333, 0.5, 0.1635], ["Ga", 0.5, 0.8333, 0.1635], ["Ga", 0.5, 0.3333, 0.1635], ["Ga", 0.6667, 0.6667, 0.1635], ["Ga", 0.8333, 1.0, 0.1635], ["Ga", 0.6667, 0.1667, 0.1635], ["Ga", 0.8333, 0.5, 0.1635], ["Ga", 0.0, 0.8333, 0.1635], ["Ga", 1.0, 0.3333, 0.1635], ["N", 0.0, 0.5, 0.177], ["N", 0.1667, 0.8333, 0.177], ["N", 0.0, 0.0, 0.177], ["N", 0.1667, 0.3333, 0.177], ["N", 0.3333, 0.6667, 0.177], ["N", 0.3333, 0.1667, 0.177], ["N", 0.5, 0.5, 0.177], ["N", 0.6667, 0.8333, 0.177], ["N", 0.5, 0.0, 0.177], ["N", 0.6667, 0.3333, 0.177], ["N", 0.8333, 0.6667, 0.177], ["N", 0.8333, 0.1667, 0.177], ["Ga", 0.0, 0.5, 0.218], ["Ga", 0.1667, 0.8333, 0.218], ["Ga", 0.0, 0.0, 0.218], ["Ga", 0.1667, 0.3333, 0.218], ["Ga", 0.3333, 0.6667, 0.218], ["Ga", 0.3333, 0.1667, 0.218], ["Ga", 0.5, 0.5, 0.218], ["Ga", 0.6667, 0.8333, 0.218], ["Ga", 0.5, 0.0, 0.218], ["Ga", 0.6667, 0.3333, 0.218], ["Ga", 0.8333, 0.6667, 0.218], ["Ga", 0.8333, 0.1667, 0.218], ["N", 0.1667, 0.6667, 0.2315], ["N", 0.3333, 1.0, 0.2315], ["N", 0.1667, 0.1667, 0.2315], ["N", 0.3333, 0.5, 0.2315], ["N", 0.5, 0.8333, 0.2315], ["N", 0.5, 0.3333, 0.2315], ["N", 0.6667, 0.6667, 0.2315], ["N", 0.8333, 1.0, 0.2315], ["N", 0.6667, 0.1667, 0.2315], ["N", 0.8333, 0.5, 0.2315], ["N", 0.0, 0.8333, 0.2315], ["N", 1.0, 0.3333, 0.2315], ["H", 0.3333, 1.0, 0.2529], ["H", 0.1667, 0.1667, 0.2529], ["H", 0.3333, 0.5, 0.2529], ["H", 0.5, 0.8333, 0.2529], ["H", 0.6667, 0.6667, 0.2529], ["H", 0.6667, 0.1667, 0.2529], ["H", 0.8333, 0.5, 0.2529], ["H", 0.0, 0.8333, 0.2529], ["H", 1.0, 0.3333, 0.2529], ["N", 0.917, 0.8844, 0.9641], ["N", 0.0312, 0.7374, 0.7764], ["B", 0.8628, 0.1538, 0.8449], ["O", 0.4904, 0.9972, 0.9626], ["B", 0.9832, 0.6456, 0.7988], ["O", 0.1752, 0.4273, 0.7151], ["O", 0.4484, 0.3684, 0.7104], ["Si", 0.0609, 0.387, 0.6907], ["O", 0.8524, 0.735, 0.7072], ["N", 0.0956, 0.906, 0.6678], ["N", 0.924, 0.5329, 0.9163], ["N", 0.8469, 0.4855, 0.6665], ["B", 0.3153, 0.4688, 0.7668], ["N", 0.2705, 0.0921, 0.7908], ["N", 0.8191, 0.8551, 0.7579], ["N", 0.665, 0.8372, 0.718], ["Si", 0.3772, 0.0615, 0.8943], ["N", 0.5369, 0.34, 0.6635], ["B", 0.5667, 0.5495, 0.6438], ["N", 0.8734, 0.8134, 0.8677], ["Si", 0.9322, 0.0971, 0.9004], ["Si", 0.7233, 0.8503, 0.7885], ["Si", 0.0025, 0.1961, 0.642], ["N", 0.539, 0.5597, 0.6747], ["N", 0.4129, 0.0701, 0.6611], ["O", 0.583, 0.3972, 0.9136], ["B", 0.6559, 0.9022, 0.6924], ["B", 0.2512, 0.4376, 0.8578], ["N", 0.5443, 0.2795, 0.7542], ["Si", 0.9019, 0.6774, 0.856], ["N", 0.0092, 0.8004, 0.9214], ["Si", 0.7722, 0.8806, 0.8529], ["N", 0.0112, 0.0111, 0.7087], ["N", 0.1513, 0.3729, 0.9589], ["O", 0.517, 0.0983, 0.7882], ["N", 0.1538, 0.6165, 0.7432], ["O", 0.5202, 0.1244, 0.7131], ["B", 0.2169, 0.199, 0.8848], ["Si", 0.2593, 0.9122, 0.6571], ["Si", 0.6974, 0.427, 0.6456], ["B", 0.9751, 0.5163, 0.6518], ["O", 0.7115, 0.2072, 0.7442], ["N", 0.8598, 0.1954, 0.6283], ["N", 0.3743, 0.6611, 0.695], ["B", 0.804, 0.8857, 0.9479], ["N", 0.1964, 0.4518, 0.7825], ["B", 0.3313, 0.9347, 0.8443], ["O", 0.6884, 0.9709, 0.7735], ["N", 0.4275, 0.214, 0.9592], ["B", 0.1544, 0.8845, 0.9334], ["O", 0.9304, 0.6712, 0.8237], ["O", 0.2245, 0.8684, 0.6253], ["O", 0.2914, 0.4522, 0.6671], ["B", 0.1872, 0.391, 0.8099], ["B", 0.9712, 0.7937, 0.9543], ["O", 0.7454, 0.6597, 0.9122], ["Si", 0.7567, 0.96, 0.7443], ["Si", 0.978, 0.2935, 0.9485], ["O", 0.5445, 0.5321, 0.8734], ["Si", 0.8594, 0.3394, 0.8006], ["B", 0.2261, 0.0291, 0.8176], ["Si", 0.0141, 0.8588, 0.7023], ["O", 0.5707, 0.7044, 0.784], ["N", 0.3893, 0.5915, 0.7494], ["O", 0.6938, 0.3696, 0.7139], ["B", 0.5295, 0.6351, 0.7593], ["Si", 0.5477, 0.0816, 0.6827], ["N", 0.9865, 0.512, 0.7972], ["N", 0.3612, 0.634, 0.9604], ["O", 0.1169, 0.8323, 0.7215], ["N", 0.861, 0.121, 0.7288], ["O", 0.3486, 0.6797, 0.6238], ["B", 0.1924, 0.2091, 0.8371], ["N", 0.7877, 0.8909, 0.8194], ["Si", 0.6631, 0.5227, 0.8912], ["Si", 0.792, 0.3575, 0.6912], ["O", 0.5027, 0.6698, 0.9141], ["Si", 0.7424, 0.7377, 0.7307], ["B", 0.5095, 0.4189, 0.685], ["B", 0.8411, 0.2298, 0.743], ["B", 0.6131, 0.242, 0.7307], ["B", 0.0563, 0.9783, 0.6504], ["O", 0.9963, 0.5611, 0.625], ["N", 0.7141, 0.2037, 0.6714], ["N", 0.4387, 0.5188, 0.6261], ["B", 0.3982, 0.7964, 0.6847], ["O", 0.5998, 0.7751, 0.6249], ["O", 0.8808, 0.1562, 0.9661], ["N", 0.6969, 0.2985, 0.6252], ["N", 0.6631, 0.816, 0.9591], ["O", 0.6084, 0.7915, 0.8659], ["O", 0.3509, 0.2021, 0.6287], ["O", 0.8911, 0.6463, 0.965], ["B", 0.5906, 0.2352, 0.779], ["N", 0.0156, 0.0468, 0.6331], ["O", 0.2014, 0.4647, 0.8336], ["O", 0.9315, 0.3205, 0.7654], ["O", 0.0948, 0.1248, 0.8995], ["N", 0.5229, 0.5113, 0.9595], ["N", 0.8422, 0.938, 0.9179], ["N", 0.2856, 0.9717, 0.9242], ["B", 0.7567, 0.2278, 0.6411], ["B", 0.9913, 0.6637, 0.9048], ["O", 0.073, 0.4909, 0.6652], ["B", 0.2955, 0.4291, 0.6396], ["N", 0.3704, 0.3758, 0.7672], ["O", 0.7813, 0.979, 0.6777], ["O", 0.3251, 0.1741, 0.8873], ["B", 0.2556, 0.5047, 0.9564], ["O", 0.6989, 0.3931, 0.9601], ["O", 0.7682, 0.5276, 0.8671], ["Si", 0.2791, 0.5898, 0.7256], ["Si", 0.5251, 0.6633, 0.9471], ["Si", 0.5032, 0.4015, 0.7438], ["N", 0.6883, 0.559, 0.6287], ["O", 0.1663, 0.3317, 0.6267], ["N", 0.1876, 0.2631, 0.8106], ["Si", 0.8734, 0.8152, 0.9033], ["O", 0.2812, 0.8046, 0.6771], ["O", 0.9251, 0.3685, 0.7087], ["N", 0.2736, 0.9241, 0.8187], ["O", 0.0298, 0.6985, 0.877], ["O", 0.3303, 0.5554, 0.8737], ["N", 0.3834, 0.9645, 0.869], ["N", 0.0169, 0.2263, 0.677], ["Si", 0.4393, 0.0798, 0.9431], ["N", 0.8681, 0.2384, 0.8255], ["O", 0.1235, 0.8479, 0.9623], ["N", 0.856, 0.0652, 0.8666], ["N", 0.1206, 0.1521, 0.7551], ["Si", 0.4969, 0.6452, 0.8808], ["Si", 0.8624, 0.4999, 0.9479], ["N", 0.6127, 0.5836, 0.7442], ["O", 0.709, 0.3223, 0.7942], ["N", 0.5356, 0.9158, 0.6834], ["B", 0.0696, 0.0795, 0.7335], ["B", 0.4321, 0.202, 0.6505], ["Si", 0.3511, 0.996, 0.7854], ["Si", 0.1421, 0.7671, 0.7511], ["Si", 0.9125, 0.0854, 0.6976], ["B", 0.4098, 0.5668, 0.6804], ["O", 0.1787, 0.0764, 0.839], ["O", 0.9487, 0.239, 0.916], ["O", 0.3039, 0.8885, 0.7597], ["O", 0.5228, 0.137, 0.9131], ["B", 0.4654, 0.6718, 0.6257], ["N", 0.221, 0.2934, 0.8622], ["Si", 0.0777, 0.4937, 0.7702], ["Si", 0.2387, 0.2179, 0.7799], ["Si", 0.5443, 0.3793, 0.9468], ["O", 0.9415, 0.419, 0.9627]]}, "structure_after_r2scan": {"lattice_angstrom": [[9.567, 5.524, 0.0], [-9.567, 5.524, 0.0], [0.0, 0.0, 47.649]], "sites_fractional": [["Ga", 0.9963, 0.5059, 0.589], ["Ga", 0.1642, 0.8313, 0.5905], ["Ga", 0.9984, 1.0, 0.5915], ["Ga", 0.1659, 0.3354, 0.5854], ["Ga", 0.3248, 0.6671, 0.5858], ["Ga", 0.3355, 0.1702, 0.5909], ["Ga", 0.4955, 0.4978, 0.5879], ["Ga", 0.6611, 0.8309, 0.5881], ["Ga", 0.4944, 0.9986, 0.5819], ["Ga", 0.6695, 0.3278, 0.588], ["Ga", 0.8072, 0.6476, 0.5937], ["Ga", 0.8347, 0.1699, 0.5891], ["N", 0.1626, 0.6699, 0.5742], ["N", 0.3295, 0.0037, 0.5749], ["N", 0.1653, 0.1648, 0.5762], ["N", 0.329, 0.5002, 0.5733], ["N", 0.4965, 0.8337, 0.5737], ["N", 0.501, 0.333, 0.5757], ["N", 0.6602, 0.6657, 0.5744], ["N", 0.8322, 0.9989, 0.5769], ["N", 0.6663, 0.1601, 0.5738], ["N", 0.8292, 0.501, 0.5748], ["N", 0.9898, 0.8264, 0.5801], ["N", 0.9998, 0.3389, 0.5751], ["Ga", 0.1656, 0.6671, 0.5339], ["Ga", 0.3313, 0.0009, 0.5338], ["Ga", 0.1667, 0.1655, 0.5347], ["Ga", 0.3334, 0.5, 0.5332], ["Ga", 0.5003, 0.8327, 0.533], ["Ga", 0.5001, 0.3333, 0.5348], ["Ga", 0.6669, 0.6662, 0.5343], ["Ga", 0.8335, 0.9998, 0.5351], ["Ga", 0.668, 0.1672, 0.5332], ["Ga", 0.833, 0.5015, 0.5346], ["Ga", 0.9972, 0.8311, 0.5365], ["Ga", 0.9999, 0.3351, 0.5342], ["N", 0.0, 0.5, 0.5209], ["N", 0.1667, 0.8333, 0.5209], ["N", 0.0, 0.0, 0.5209], ["N", 0.1667, 0.3333, 0.5209], ["N", 0.3333, 0.6667, 0.5209], ["N", 0.3333, 0.1667, 0.5209], ["N", 0.5, 0.5, 0.5209], ["N", 0.6667, 0.8333, 0.5209], ["N", 0.5, 0.0, 0.5209], ["N", 0.6667, 0.3333, 0.5209], ["N", 0.8333, 0.6667, 0.5209], ["N", 0.8333, 0.1667, 0.5209], ["Ga", 0.0, 0.5, 0.4798], ["Ga", 0.1667, 0.8333, 0.4798], ["Ga", 0.0, 0.0, 0.4798], ["Ga", 0.1667, 0.3333, 0.4798], ["Ga", 0.3333, 0.6667, 0.4798], ["Ga", 0.3333, 0.1667, 0.4798], ["Ga", 0.5, 0.5, 0.4798], ["Ga", 0.6667, 0.8333, 0.4798], ["Ga", 0.5, 0.0, 0.4798], ["Ga", 0.6667, 0.3333, 0.4798], ["Ga", 0.8333, 0.6667, 0.4798], ["Ga", 0.8333, 0.1667, 0.4798], ["N", 0.1667, 0.6667, 0.4664], ["N", 0.3333, 1.0, 0.4664], ["N", 0.1667, 0.1667, 0.4664], ["N", 0.3333, 0.5, 0.4664], ["N", 0.5, 0.8333, 0.4664], ["N", 0.5, 0.3333, 0.4664], ["N", 0.6667, 0.6667, 0.4664], ["N", 0.8333, 1.0, 0.4664], ["N", 0.6667, 0.1667, 0.4664], ["N", 0.8333, 0.5, 0.4664], ["N", 0.0, 0.8333, 0.4664], ["N", 1.0, 0.3333, 0.4664], ["Ga", 0.1667, 0.6667, 0.4253], ["Ga", 0.3333, 1.0, 0.4253], ["Ga", 0.1667, 0.1667, 0.4253], ["Ga", 0.3333, 0.5, 0.4253], ["Ga", 0.5, 0.8333, 0.4253], ["Ga", 0.5, 0.3333, 0.4253], ["Ga", 0.6667, 0.6667, 0.4253], ["Ga", 0.8333, 1.0, 0.4253], ["Ga", 0.6667, 0.1667, 0.4253], ["Ga", 0.8333, 0.5, 0.4253], ["Ga", 0.0, 0.8333, 0.4253], ["Ga", 1.0, 0.3333, 0.4253], ["N", 0.0, 0.5, 0.4119], ["N", 0.1667, 0.8333, 0.4119], ["N", 0.0, 0.0, 0.4119], ["N", 0.1667, 0.3333, 0.4119], ["N", 0.3333, 0.6667, 0.4119], ["N", 0.3333, 0.1667, 0.4119], ["N", 0.5, 0.5, 0.4119], ["N", 0.6667, 0.8333, 0.4119], ["N", 0.5, 0.0, 0.4119], ["N", 0.6667, 0.3333, 0.4119], ["N", 0.8333, 0.6667, 0.4119], ["N", 0.8333, 0.1667, 0.4119], ["Ga", 0.0, 0.5, 0.3708], ["Ga", 0.1667, 0.8333, 0.3708], ["Ga", 0.0, 0.0, 0.3708], ["Ga", 0.1667, 0.3333, 0.3708], ["Ga", 0.3333, 0.6667, 0.3708], ["Ga", 0.3333, 0.1667, 0.3708], ["Ga", 0.5, 0.5, 0.3708], ["Ga", 0.6667, 0.8333, 0.3708], ["Ga", 0.5, 0.0, 0.3708], ["Ga", 0.6667, 0.3333, 0.3708], ["Ga", 0.8333, 0.6667, 0.3708], ["Ga", 0.8333, 0.1667, 0.3708], ["N", 0.1667, 0.6667, 0.3574], ["N", 0.3333, 1.0, 0.3574], ["N", 0.1667, 0.1667, 0.3574], ["N", 0.3333, 0.5, 0.3574], ["N", 0.5, 0.8333, 0.3574], ["N", 0.5, 0.3333, 0.3574], ["N", 0.6667, 0.6667, 0.3574], ["N", 0.8333, 1.0, 0.3574], ["N", 0.6667, 0.1667, 0.3574], ["N", 0.8333, 0.5, 0.3574], ["N", 0.0, 0.8333, 0.3574], ["N", 1.0, 0.3333, 0.3574], ["H", 0.3333, 1.0, 0.336], ["H", 0.1667, 0.1667, 0.336], ["H", 0.3333, 0.5, 0.336], ["H", 0.5, 0.8333, 0.336], ["H", 0.6667, 0.6667, 0.336], ["H", 0.6667, 0.1667, 0.336], ["H", 0.8333, 0.5, 0.336], ["H", 0.0, 0.8333, 0.336], ["H", 1.0, 0.3333, 0.336], ["Ga", 0.9993, 0.4928, 0.0032], ["Ga", 0.169, 0.8383, 0.0013], ["Ga", 0.9908, 0.9871, 0.9982], ["Ga", 0.1678, 0.3332, 0.9999], ["Ga", 0.3415, 0.6683, 0.0001], ["Ga", 0.3465, 0.1755, 0.9966], ["Ga", 0.5045, 0.503, 0.9995], ["Ga", 0.6712, 0.8329, 0.9986], ["Ga", 0.5022, 0.9996, 0.0003], ["Ga", 0.6695, 0.3368, 0.0012], ["Ga", 0.8381, 0.6704, 0.0028], ["Ga", 0.8368, 0.1628, 0.0027], ["N", 0.1694, 0.6666, 0.0113], ["N", 0.336, 0.0044, 0.0129], ["N", 0.1678, 0.1627, 0.0096], ["N", 0.3352, 0.4977, 0.014], ["N", 0.5038, 0.8343, 0.0135], ["N", 0.5053, 0.3383, 0.0142], ["N", 0.6701, 0.6671, 0.0141], ["N", 0.8328, 0.9958, 0.0147], ["N", 0.6701, 0.1695, 0.0128], ["N", 0.8363, 0.4992, 0.0148], ["N", 0.0051, 0.8327, 0.0158], ["N", 0.0041, 0.3318, 0.0155], ["Ga", 0.1677, 0.6674, 0.0542], ["Ga", 0.3337, 0.0016, 0.0541], ["Ga", 0.1668, 0.1654, 0.0528], ["Ga", 0.3337, 0.4991, 0.0545], ["Ga", 0.5012, 0.8336, 0.0543], ["Ga", 0.5001, 0.3342, 0.0546], ["Ga", 0.6665, 0.6669, 0.0546], ["Ga", 0.8331, 0.9981, 0.0548], ["Ga", 0.6669, 0.1672, 0.0544], ["Ga", 0.8331, 0.4998, 0.0554], ["Ga", 0.0006, 0.8339, 0.0555], ["Ga", 0.001, 0.3328, 0.0557], ["N", 0.0, 0.5, 0.0679], ["N", 0.1667, 0.8333, 0.0679], ["N", 0.0, 0.0, 0.0679], ["N", 0.1667, 0.3333, 0.0679], ["N", 0.3333, 0.6667, 0.0679], ["N", 0.3333, 0.1667, 0.0679], ["N", 0.5, 0.5, 0.0679], ["N", 0.6667, 0.8333, 0.0679], ["N", 0.5, 0.0, 0.0679], ["N", 0.6667, 0.3333, 0.0679], ["N", 0.8333, 0.6667, 0.0679], ["N", 0.8333, 0.1667, 0.0679], ["Ga", 0.0, 0.5, 0.109], ["Ga", 0.1667, 0.8333, 0.109], ["Ga", 0.0, 0.0, 0.109], ["Ga", 0.1667, 0.3333, 0.109], ["Ga", 0.3333, 0.6667, 0.109], ["Ga", 0.3333, 0.1667, 0.109], ["Ga", 0.5, 0.5, 0.109], ["Ga", 0.6667, 0.8333, 0.109], ["Ga", 0.5, 0.0, 0.109], ["Ga", 0.6667, 0.3333, 0.109], ["Ga", 0.8333, 0.6667, 0.109], ["Ga", 0.8333, 0.1667, 0.109], ["N", 0.1667, 0.6667, 0.1224], ["N", 0.3333, 1.0, 0.1224], ["N", 0.1667, 0.1667, 0.1224], ["N", 0.3333, 0.5, 0.1224], ["N", 0.5, 0.8333, 0.1224], ["N", 0.5, 0.3333, 0.1224], ["N", 0.6667, 0.6667, 0.1224], ["N", 0.8333, 1.0, 0.1224], ["N", 0.6667, 0.1667, 0.1224], ["N", 0.8333, 0.5, 0.1224], ["N", 0.0, 0.8333, 0.1224], ["N", 1.0, 0.3333, 0.1224], ["Ga", 0.1667, 0.6667, 0.1635], ["Ga", 0.3333, 1.0, 0.1635], ["Ga", 0.1667, 0.1667, 0.1635], ["Ga", 0.3333, 0.5, 0.1635], ["Ga", 0.5, 0.8333, 0.1635], ["Ga", 0.5, 0.3333, 0.1635], ["Ga", 0.6667, 0.6667, 0.1635], ["Ga", 0.8333, 1.0, 0.1635], ["Ga", 0.6667, 0.1667, 0.1635], ["Ga", 0.8333, 0.5, 0.1635], ["Ga", 0.0, 0.8333, 0.1635], ["Ga", 1.0, 0.3333, 0.1635], ["N", 0.0, 0.5, 0.177], ["N", 0.1667, 0.8333, 0.177], ["N", 0.0, 0.0, 0.177], ["N", 0.1667, 0.3333, 0.177], ["N", 0.3333, 0.6667, 0.177], ["N", 0.3333, 0.1667, 0.177], ["N", 0.5, 0.5, 0.177], ["N", 0.6667, 0.8333, 0.177], ["N", 0.5, 0.0, 0.177], ["N", 0.6667, 0.3333, 0.177], ["N", 0.8333, 0.6667, 0.177], ["N", 0.8333, 0.1667, 0.177], ["Ga", 0.0, 0.5, 0.218], ["Ga", 0.1667, 0.8333, 0.218], ["Ga", 0.0, 0.0, 0.218], ["Ga", 0.1667, 0.3333, 0.218], ["Ga", 0.3333, 0.6667, 0.218], ["Ga", 0.3333, 0.1667, 0.218], ["Ga", 0.5, 0.5, 0.218], ["Ga", 0.6667, 0.8333, 0.218], ["Ga", 0.5, 0.0, 0.218], ["Ga", 0.6667, 0.3333, 0.218], ["Ga", 0.8333, 0.6667, 0.218], ["Ga", 0.8333, 0.1667, 0.218], ["N", 0.1667, 0.6667, 0.2315], ["N", 0.3333, 1.0, 0.2315], ["N", 0.1667, 0.1667, 0.2315], ["N", 0.3333, 0.5, 0.2315], ["N", 0.5, 0.8333, 0.2315], ["N", 0.5, 0.3333, 0.2315], ["N", 0.6667, 0.6667, 0.2315], ["N", 0.8333, 1.0, 0.2315], ["N", 0.6667, 0.1667, 0.2315], ["N", 0.8333, 0.5, 0.2315], ["N", 0.0, 0.8333, 0.2315], ["N", 1.0, 0.3333, 0.2315], ["H", 0.3333, 1.0, 0.2529], ["H", 0.1667, 0.1667, 0.2529], ["H", 0.3333, 0.5, 0.2529], ["H", 0.5, 0.8333, 0.2529], ["H", 0.6667, 0.6667, 0.2529], ["H", 0.6667, 0.1667, 0.2529], ["H", 0.8333, 0.5, 0.2529], ["H", 0.0, 0.8333, 0.2529], ["H", 1.0, 0.3333, 0.2529], ["N", 0.9137, 0.8839, 0.9647], ["N", 0.0454, 0.7477, 0.7769], ["B", 0.8683, 0.1605, 0.8445], ["O", 0.4867, 0.9984, 0.9627], ["B", 0.9959, 0.6554, 0.7992], ["O", 0.186, 0.4349, 0.7148], ["O", 0.4559, 0.3718, 0.7099], ["Si", 0.0735, 0.3951, 0.6902], ["O", 0.8634, 0.7414, 0.7067], ["N", 0.1051, 0.9104, 0.6678], ["N", 0.928, 0.5385, 0.9167], ["N", 0.8559, 0.4897, 0.666], ["B", 0.3241, 0.4757, 0.766], ["N", 0.2881, 0.1029, 0.79], ["N", 0.8264, 0.8588, 0.7578], ["N", 0.6778, 0.8438, 0.7169], ["Si", 0.3798, 0.0689, 0.894], ["N", 0.5443, 0.3468, 0.6628], ["B", 0.5712, 0.5486, 0.644], ["N", 0.8789, 0.8214, 0.8678], ["Si", 0.9363, 0.1043, 0.8997], ["Si", 0.7303, 0.8539, 0.7882], ["Si", 0.0087, 0.1974, 0.6426], ["N", 0.5471, 0.5646, 0.6743], ["N", 0.4231, 0.0765, 0.6608], ["O", 0.59, 0.405, 0.9137], ["B", 0.6687, 0.9088, 0.6915], ["B", 0.2548, 0.4429, 0.8568], ["N", 0.5533, 0.2856, 0.7537], ["Si", 0.9089, 0.6869, 0.8559], ["N", 0.0099, 0.8051, 0.9221], ["Si", 0.776, 0.8878, 0.8527], ["N", 0.0244, 0.0192, 0.7089], ["N", 0.151, 0.3769, 0.9592], ["O", 0.534, 0.1074, 0.7874], ["N", 0.1627, 0.6244, 0.743], ["O", 0.5299, 0.1273, 0.713], ["B", 0.2221, 0.2091, 0.8845], ["Si", 0.2691, 0.9182, 0.6575], ["Si", 0.7058, 0.4305, 0.6456], ["B", 0.9838, 0.5217, 0.6515], ["O", 0.7209, 0.2143, 0.7445], ["N", 0.8671, 0.1976, 0.6282], ["N", 0.3833, 0.6665, 0.6943], ["B", 0.8051, 0.8915, 0.9476], ["N", 0.2042, 0.4565, 0.7816], ["B", 0.3466, 0.9452, 0.8441], ["O", 0.6965, 0.9745, 0.7731], ["N", 0.43, 0.2183, 0.9595], ["B", 0.1554, 0.8903, 0.9334], ["O", 0.9427, 0.6808, 0.8241], ["O", 0.2352, 0.8745, 0.6253], ["O", 0.2988, 0.4533, 0.6674], ["B", 0.1958, 0.3959, 0.8089], ["B", 0.972, 0.7973, 0.9543], ["O", 0.7467, 0.6673, 0.9125], ["Si", 0.7654, 0.9642, 0.744], ["Si", 0.9775, 0.2969, 0.9481], ["O", 0.5461, 0.5364, 0.8737], ["Si", 0.8677, 0.348, 0.8002], ["B", 0.2464, 0.0418, 0.817], ["Si", 0.0244, 0.8659, 0.7027], ["O", 0.5805, 0.7062, 0.7838], ["N", 0.3994, 0.5999, 0.749], ["O", 0.7016, 0.3727, 0.7132], ["B", 0.5393, 0.6404, 0.7587], ["Si", 0.5576, 0.0857, 0.6826], ["N", 0.9959, 0.5209, 0.7969], ["N", 0.3619, 0.6374, 0.9607], ["O", 0.128, 0.841, 0.7218], ["N", 0.8685, 0.1266, 0.7289], ["O", 0.3526, 0.6801, 0.624], ["B", 0.2079, 0.2182, 0.8366], ["N", 0.7915, 0.8955, 0.8194], ["Si", 0.6675, 0.5311, 0.891], ["Si", 0.8032, 0.3632, 0.6911], ["O", 0.499, 0.6711, 0.9138], ["Si", 0.7521, 0.7428, 0.7303], ["B", 0.5182, 0.4249, 0.6851], ["B", 0.8482, 0.2319, 0.744], ["B", 0.6214, 0.2465, 0.7305], ["B", 0.0639, 0.9803, 0.6504], ["O", 0.005, 0.5698, 0.6246], ["N", 0.7238, 0.2096, 0.6712], ["N", 0.4434, 0.5199, 0.6263], ["B", 0.4103, 0.8028, 0.6843], ["O", 0.6036, 0.7772, 0.6248], ["O", 0.8816, 0.1601, 0.9661], ["N", 0.7047, 0.3016, 0.625], ["N", 0.6632, 0.8199, 0.9588], ["O", 0.6136, 0.7975, 0.8665], ["O", 0.3566, 0.206, 0.6288], ["O", 0.8945, 0.6496, 0.9655], ["B", 0.6033, 0.2445, 0.7782], ["N", 0.0209, 0.0476, 0.633], ["O", 0.2057, 0.4696, 0.8326], ["O", 0.9384, 0.326, 0.7659], ["O", 0.0999, 0.1367, 0.8997], ["N", 0.5222, 0.5144, 0.9593], ["N", 0.847, 0.946, 0.9182], ["N", 0.2859, 0.977, 0.924], ["B", 0.7649, 0.2311, 0.6412], ["B", 0.9946, 0.6683, 0.9048], ["O", 0.0829, 0.4958, 0.664], ["B", 0.3018, 0.4304, 0.64], ["N", 0.3804, 0.3836, 0.7665], ["O", 0.7957, 0.9877, 0.6773], ["O", 0.3301, 0.184, 0.8884], ["B", 0.2563, 0.5083, 0.9561], ["O", 0.6996, 0.3982, 0.9604], ["O", 0.7742, 0.5377, 0.8672], ["Si", 0.2882, 0.5978, 0.7254], ["Si", 0.5255, 0.6674, 0.9464], ["Si", 0.5129, 0.4077, 0.7434], ["N", 0.6942, 0.5609, 0.6282], ["O", 0.1722, 0.3341, 0.6268], ["N", 0.2035, 0.2721, 0.8102], ["Si", 0.8763, 0.8221, 0.9032], ["O", 0.2928, 0.8121, 0.6771], ["O", 0.9383, 0.3782, 0.7078], ["N", 0.2945, 0.937, 0.8182], ["O", 0.0341, 0.7059, 0.8776], ["O", 0.3326, 0.5614, 0.8729], ["N", 0.389, 0.9705, 0.8697], ["N", 0.0278, 0.2329, 0.677], ["Si", 0.4384, 0.0826, 0.9428], ["N", 0.8759, 0.2462, 0.8251], ["O", 0.1253, 0.8545, 0.9627], ["N", 0.8596, 0.0704, 0.8664], ["N", 0.1247, 0.1567, 0.756], ["Si", 0.498, 0.65, 0.8802], ["Si", 0.8633, 0.504, 0.9478], ["N", 0.6224, 0.589, 0.7433], ["O", 0.7189, 0.3353, 0.7939], ["N", 0.5476, 0.9215, 0.6824], ["B", 0.0837, 0.0863, 0.7339], ["B", 0.4402, 0.2072, 0.6505], ["Si", 0.3679, 0.0066, 0.7848], ["Si", 0.1556, 0.7766, 0.7514], ["Si", 0.924, 0.0926, 0.6982], ["B", 0.4178, 0.5703, 0.6806], ["O", 0.1999, 0.088, 0.8389], ["O", 0.9488, 0.2446, 0.9159], ["O", 0.3181, 0.8971, 0.7594], ["O", 0.5246, 0.1426, 0.9136], ["B", 0.4698, 0.6727, 0.6259], ["N", 0.2283, 0.301, 0.8617], ["Si", 0.088, 0.5023, 0.7701], ["Si", 0.2508, 0.2253, 0.7793], ["Si", 0.5451, 0.3832, 0.9463], ["O", 0.94, 0.4208, 0.9631]]}, "definitions": "The barrier for holes is the channel's valence edge less the insulator's, and that for electrons is the insulator's conduction edge less the channel's. By our own rule, the glass's valence edge passes over one filled level for every 20 anions, which in oxides usually puts it 0.2 to 0.7 eV under the highest, and with nitrogen can put it further. Its conduction edge passes over up to as many empty levels that are spread over fewer than ten atoms.", "notes_on_the_results": {"why_null": "Most of this design's stacks have no gap, so charge can cross their interfaces and pin the line-up. The mean barriers are left null, as are those of each stack with no gap."}, "run_times": ["r²SCAN and HSE06 on the channel's crystal (4 atoms): 11 s on 16 vCPUs (Intel Xeon).", "melt, quench and vibrations of the glass with PET-MAD, 6 runs (134 atoms): 2,692 to 3,942 s each on 4 vCPUs (AMD EPYC).", "r²SCAN relaxation of the glass in the DFT code, 6 runs (134 atoms): 124 to 502 s each on 16 vCPUs (AMD EPYC, Intel Xeon).", "levels of the glass in the DFT code, once with HSE06 and twice with dielectric-dependent PBE0, 6 runs (134 atoms): 276 to 557 s each on 16 vCPUs (AMD EPYC, Intel Xeon).", "melt and quench of the insulator on the channel with PET-MAD, 10 runs (319 atoms): 770 to 2,719 s each on 16 vCPUs (AMD EPYC, Intel Xeon).", "r²SCAN relaxation of the stack in the DFT code, 10 runs (409 atoms): 427 to 879 s each on 16 vCPUs (Intel Xeon)."]}